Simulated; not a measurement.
{"formula": "PtGeO4", "space_group": "P2/m", "property": "effective masses", "method": {"name": "r²SCAN without spin–orbit coupling or phonons, as the bare bands' conductivity masses, averaged over each edge's carriers at 300 K", "program": "The DFT code and BoltzTraP2 26.3.1"}, "notes": ["A carrier's mass is the harmonic mean over directions.", "The distance to the next band is the least at one k-point, among the states within 0.1 eV of the edge.", "Spin–orbit coupling on its heavy atoms can change the masses markedly.", "Coordinates of k are in the reciprocal axes of the conventional cell."], "caution": "Some of these results are doubtful; see the notes after them.", "values": {"electron_mass_mₑ": 0.68, "electron_masses_by_direction_mₑ": {"along [10−1]": 0.39, "along b": 0.99, "along [101]": 1.2}, "electron_density_of_states_mass_mₑ": 0.97, "effective_density_of_conduction_states_at_300_K_per_cm3": 2.4e+19, "conduction_bottom_at": "zone-boundary point k = (0.5, 0, −0.5)", "distance_to_the_next_conduction_band_eV": 2.55, "hole_mass_mₑ": 1.5, "hole_masses_by_direction_mₑ": {"at 4° from [10−1]": 0.97, "along b": 2.0, "at 5° from [101]": 2.2}, "hole_density_of_states_mass_mₑ": 3.3, "effective_density_of_valence_states_at_300_K_per_cm3": 1.5e+20, "valence_top_at": "near k = (0.42, 0, −0.42)", "distance_to_the_next_valence_band_eV": 1.01}, "structure": {"cell": {"a": 4.441, "b": 3.027, "c": 4.512, "beta": 90.16}, "sites": [["Pt", "1a", 0, 0, 0], ["Ge", "1h", 0.5, 0.5, 0.5], ["O", "2m", 0.3041, 0, 0.6741], ["O", "2n", 0.2172, 0.5, 0.1892]], "relaxed_in": "r²SCAN", "starting_structure": "a calculated one from the Open Quantum Materials Database"}, "ground_state": {"method": "r²SCAN", "program": "dft", "energy_above_hull_meV_per_atom": 41, "magnetic_order": "none"}, "notes_on_the_results": {"notes": ["HSE06 puts the valence top at zone-boundary point k = (0.5, 0, −0.5), so the holes' masses may differ from these.", "The gap of these bands, 0.39 eV, is well under HSE06's with spin–orbit coupling, 1.67, so their edges may be other states than the real ones, or have other shapes.", "The remaining notes are on the crystal's structure and ground state.", "In r²SCAN, a gap as narrow as this crystal's is often half the real one, or less."], "on_the_method": {"known_error": "These bands' gap is far from HSE06's, which our tests don't cover, and a light band's mass can then be off by a factor of two or more."}}, "run_times": {"this_property": ["r²SCAN single point with band energies, 6 runs (6 atoms, 350 k-points): from 7 s (bands at 1 k-point) to 11 s (bands at 320 k-points) on 4 vCPUs (AMD EPYC), summing to 55 s.", "BoltzTraP2, band interpolation and Boltzmann transport (6 atoms, 2 bands, 737 irreducible k-points): 15 s on 4 vCPUs (Intel Xeon).", "Together these used 4.7 vCPU-minutes."]}}